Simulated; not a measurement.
{"formula": "MnSi2O5", "space_group": "C2/c", "property": "magnetocrystalline anisotropy and orbital moments", "method": {"name": "r²SCAN with spin–orbit coupling, in the projected form, by second variation", "program": "dft", "known_error": "On insulators with first-row d³ or high-spin d⁵ ions in our tests, it missed the measured anisotropy by up to 0.35 meV per magnetic atom. On eight of those in the DFT code, second variation missed by up to 0.13 meV, which was half of that crystal's measured value, and gave the wrong sign for one with a tiny anisotropy. r²SCAN has no unique form for spins that can tilt. On 60 random magnets with small cells, in the DFT code but with older PAW data and coarser k-meshes, the spin–orbit part in its multicollinear form, which we trust less, differed from the projected form's by a median of 21%, and had the other sign for 6. In the projected form, second variation came within 10% of self-consistent runs for 56 of the 58 of those that had both."}, "notes": ["The anisotropy is for 0 K, and includes the dipolar energy. We haven't tested the orbital moments against measurements.", "An element's sites are numbered as they come in the structure.", "The remaining notes are on the crystal's structure and ground state.", "The measured crystal that matches it was made under high pressure, and may be only metastable at normal pressure.", "In our tests on oxides of divalent Mn or Ni, the gap in r²SCAN with a U was mostly too narrow, by up to 1.8 eV.", "r²SCAN+U can choose the wrong magnetic order, or give one to a crystal that really has none."], "caution": "Some of these results are doubtful; see the notes after them.", "structure": {"cell": {"a": 6.359, "b": 8.152, "c": 6.597, "beta": 114.64}, "sites": [["Mn", "4e", 0, 0.3201, 0.25], ["Si", "4a", 0, 0, 0], ["Si", "4e", 0, 0.6759, 0.25], ["O", "4e", 0, 0.0649, 0.25], ["O", "8f", 0.0894, 0.2081, 0.6007], ["O", "8f", 0.1986, 0.4495, 0.9063]], "relaxed_in": "r²SCAN+U (U = 1.7 eV on Mn)", "starting_structure": "a measured one from the Crystallography Open Database"}, "values": {"anisotropy_constant_MJ_per_m3": 0.046, "anisotropy_energy_meV_per_magnetic_atom": 0.022, "easy_axis": "b", "hard_axis": "[0.58 0 1]", "direction_is_clear_of_the_known_error": false, "orbital_moments_μB": {"spins along b": {"Mn": 0.002}, "spins along [1 0 −0.18]": {"Mn": 0.002}}}, "ground_state": {"method": "r²SCAN+U", "program": "dft", "energy_above_hull_meV_per_atom": 73, "magnetic_order": "antiferromagnetic"}, "notes_on_the_results": {"notes": ["In the calculated order, spins are opposed in all of the Mn–Mn pairs at 3.68 Å and in all at 4.41 Å. The real crystal's pattern can be another.", "Spin–orbit coupling is added to the collinear state by second variation. In r²SCAN the spin moments within atomic spheres are Mn ±4.16, O1 ±0.04 μB. This calculation leaves out the U, so its moments and gap differ from the ground state's. Without spin–orbit coupling, and on a rough k-mesh, the gap is about 3.6 eV.", "The easiest direction comes out as b. Spins along [1 0 −0.18] cost 0.0223 meV per magnetic atom more, and along [0.58 0 1], the hardest, 0.0568. The barrier between the first two is K = 0.046 MJ/m³. K is less than semilocal functionals usually miss by in an insulator, so which direction is easier isn't settled.", "In meV per magnetic atom, the energy along [1 0 −0.18] less that along b is made of +0.0101 from spin–orbit coupling in second variation and +0.0121 from the dipolar fields between the atoms (without a sample's shape). Half the change in each element's spin–orbit energy is Mn +0.0126, Si +0.0008, O −0.0017. That splits what two elements cause together equally between them, and would add up to the first part if second order were exact.", "Orbital moments are means over a site's atoms, projected on orthogonalised (Löwdin) atomic orbitals, in second variation, and positive where parallel to the atom's spin.", "The dipolar part is summed over the spin density of the run without spin–orbit coupling. It leaves out each atom's field on itself, taking an atom to be all the points that lie nearest to it. With touching spheres as the atoms, it would be −0.0079 meV per magnetic atom, in place of +0.0121.", "In its projected form, r²SCAN sees the spin density only along the direction that is being tested, so a tilt of the spins away from that direction has no exchange field.", "The finest k-mesh has 504 points, with a smearing of 0.05 eV. The directions are compared by their free energies at that smearing. The PAW data and the cutoff, of 594 eV, are the defaults of the DFT code."]}, "run_times": {"this_property": ["r²SCAN single point (16 atoms, 63 k-points, spin-polarised): 32 s on 4 vCPUs (Intel Xeon).", "NumPy and SciPy, dipolar sum over the spin density: 13 s on 4 vCPUs (Intel Xeon).", "r²SCAN single point with force-theorem magnetic anisotropy, continued from the converged state (16 atoms, 63 k-points, 504-point k-mesh for the non-self-consistent bands, spin-polarised): 4.1 min on 4 vCPUs (Intel Xeon).", "Together these used 19 vCPU-minutes."]}}